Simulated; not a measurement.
{"formula": "CsPbI2Br", "space_group": "Pnma", "property": "relaxed structure and ground state", "method": {"name": "RPBE", "program": "dft", "in_general": "The crystal is relaxed with density functional theory in a plane-wave PAW code, using RPBE, a GGA functional, with spin. DFT starts from a learned potential's guess (PET-MAD or PET-OMat) where that lies near the starting structure, and from the starting structure too where the guess goes far. A few collinear magnetic orders are tried wherever a moment survives, and the relaxation keeps the starting symmetry unless such an order lowers it. All this is at 0 K, for perfectly ordered crystals, without zero-point energy, spin–orbit coupling, a Hubbard U or long-range dispersion forces.", "caveats": ["Spin–orbit coupling, which is left out, may narrow this gap. In our tests on 186 insulators with lead, pooled over methods from PBE and r²SCAN to hybrids and G₀W₀, it took 0.3 eV off the gap in the median, and up to 1.4.", "The real perovskite has I and Br mixed. This is an ordered model of it."]}, "values": {"volume_Å3_per_atom": 51.21, "density_g_per_cm3": 4.37, "formation_energy_eV_per_atom": -1.143, "band_gap_eV": 2.06, "least_direct_gap_eV": 2.06, "magnetic_order": "none"}, "structure": {"cell": {"a": 9.288, "b": 12.156, "c": 9.072}, "sites": [["Cs", "4c", 0.0618, 0.25, 0.5115], ["Pb", "4a", 0, 0, 0], ["I", "8d", 0.2114, 0.5403, 0.7096], ["Br", "4c", 0.4785, 0.25, 0.5743]], "relaxed_in": "RPBE", "starting_structure": "a guess, made by putting Br on a third of the I sites of the black orthorhombic CsPbI3 from the Crystallography Open Database", "before_relaxation": {"space_group": "Pnma", "cell": {"a": 8.708, "b": 12.264, "c": 8.427}, "sites": [["Cs", "4c", 0.0616, 0.25, 0.4799], ["Pb", "4a", 0, 0, 0], ["I", "8d", 0.1987, 0.5327, 0.6955], ["Br", "4c", 0.497, 0.25, 0.5646]]}}, "notes_on_the_results": {"notes": ["Relaxed CsPbI₂Br: space group Pnma, 20 atoms in the primitive cell, 51.21 Å³ per atom, 4.37 g/cm³", "Neighbours: Cs has 2 Br at 3.84 and 3.91 Å and 6 I (2 at 4.12, 2 at 4.20 and 2 at 4.29 Å). Pb has 2 Br at 3.12 Å and 4 I at 3.32 Å [PbBr₂I₄ octahedron]. I has 2 Pb at 3.32 Å (155° apart) and 3 Cs (1 at 4.12, 1 at 4.20 and 1 at 4.29 Å). Br has 2 Pb at 3.12 Å (154° apart) and 2 Cs at 3.84 and 3.91 Å.", "DFT ends in this structure both from the starting structure and from a learned potential's guess.", "Formation energy: −1.143 eV per atom, from bcc Cs (space group Im-3m), fcc Pb (space group Fm-3m), solid I₂ (space group Cmce) and solid Br₂ (space group Cmce).", "Magnetism: no moments survive from a start with parallel spins.", "Band gap (RPBE): 2.06 eV, direct, at Γ. Spin–orbit coupling, which is left out, may narrow this gap. In our tests on 186 insulators with lead, pooled over methods from PBE and r²SCAN to hybrids and G₀W₀, it took 0.3 eV off the gap in the median, and up to 1.4."]}, "run_times": {"this_calculation": ["The learned potential PET-MAD, first guess at the structure, which DFT may not use (20 atoms): 11 s on 4 vCPUs (AMD EPYC).", "RPBE single point, 2 runs (20 atoms, 18 k-points, spin-polarised): 32 s each on 4 vCPUs (AMD EPYC).", "RPBE relaxation, 2 runs (20 atoms): 15 s (36 k-points, 2 steps) and 26 s (18 k-points, 6 steps) on 16 vCPUs.", "RPBE relaxation, 2 runs (20 atoms, 8 k-points): 15 s (2 steps) and 29 s (5 steps) on 4 vCPUs (AMD EPYC).", "RPBE single point with band energies (20 atoms, 12 k-points, bands at 47 k-points): 17 s on 16 vCPUs (AMD EPYC).", "RPBE single point with band energies (20 atoms, 12 k-points, bands at 4 k-points): 17 s on 4 vCPUs (AMD EPYC).", "Together these used 25 vCPU-minutes."]}}